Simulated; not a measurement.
{"formula": "MgNbRuIn", "space_group": "F-43m", "property": "infrared spectrum", "method": {"name": "r²SCAN, from the harmonic vibrations at Γ and the Born charges", "program": "dft", "known_error": "In our tests of r²SCAN on 200 measured infrared and Raman lines of 41 crystals, half of the frequencies were within 1.6% and nine in ten within 7%, soft ones worst, but no intensity was compared with a measurement."}, "notes": ["By symmetry, the optical modes are 3T2, seen in both Raman and infrared spectra.", "The lines are at their harmonic, transverse frequencies. Stability away from Γ wasn't calculated. Intensities are areas, averaged over directions and for a mole of the formula as it's written. A relative one has the largest as 100. Only the main shares of the kinetic energy are given.", "The remaining notes are on the crystal's structure and ground state.", "In an intermetallic compound, boride, carbide or silicide of a transition metal, the gap in r²SCAN can be too wide as well as too narrow."], "values": {"infrared_active_lines": 3, "strongest_line_cm-1": 168, "its_intensity_km_per_mol": 2763, "total_intensity_km_per_mol": 3001, "highest_polar_longitudinal_frequency_cm-1": 315, "lines": [{"frequency_cm-1": 168, "symmetry": "T2", "relative_intensity": 100, "raman_active": true, "kinetic_energy": "Ru 54%, Nb 36%"}, {"frequency_cm-1": 172, "symmetry": "T2", "relative_intensity": 5, "raman_active": true, "kinetic_energy": "In 61%, Nb 25%"}, {"frequency_cm-1": 313, "symmetry": "T2", "relative_intensity": 3, "raman_active": true, "kinetic_energy": "Mg 83%"}]}, "structure": {"cell": {"a": 6.46}, "sites": [["Mg", "4a", 0, 0, 0], ["Nb", "4c", 0.25, 0.25, 0.25], ["Ru", "4b", 0.5, 0.5, 0.5], ["In", "4d", 0.75, 0.75, 0.75]], "relaxed_in": "r²SCAN", "starting_structure": "a calculated one from the Open Quantum Materials Database"}, "ground_state": {"method": "r²SCAN", "program": "dft", "energy_above_hull_meV_per_atom": 70, "magnetic_order": "none"}, "notes_on_the_results": {"notes": ["The Born charges, as means over directions and each element's atoms, are 2.35 for Mg, 3.99 for Nb, −7.84 for Ru and 1.50 for In. A flat surface's strongest phonon polariton, at which the permittivity is −1, lies at 231 cm⁻¹."]}, "run_times": {"this_property": ["r²SCAN DFPT Γ-point phonons, permittivity and Born charges with their ground state (4 atoms, 7×7×7 k-mesh, further k-points of its own for the field's response): 35 s on 4 vCPUs (Intel Xeon)."]}}